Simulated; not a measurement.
{"formula": "Ti5CrCo6", "space_group": "Cmmm", "property": "orbital make-up of the electronic states", "method": {"name": "r²SCAN, with Löwdin's projections of the states", "program": "our DFT code", "known_error": "In our tests on 61 crystals, our DFT code and VASP agreed within 0.05 eV on a centre and 1 point on a share nine times in ten, but another choice of orbitals often changes a share by 10 to 60% of itself, and typically moves a centre by 0.1 eV, or by 0.3 for an early metal's d and 0.7 for a metal's p."}, "notes": ["Our DFT code projects the states on free atoms' orbitals, made orthogonal by Löwdin's method, and our own script averages over energy, so counts and shares are approximate.", "A shell's centre is the mean energy of the middle 80% of its filled states, over all its element's atoms, and its marks are the means around their 10% and 90% points. Its count includes its share of the bonds, so a formally empty shell has one too.", "Energies are from the Fermi level, and states are counted down to −12 eV, or −17 for Ti 3d and Cr 3d. A shell may have gaps between its marks, so its centre is a mean and needn't be a level. Weight in a distant band can pull a mark far out, and the centre too.", "Densities of states are of both spins, and are converged to about 5%, except beside narrow peaks and in dips. Those at the Fermi level are averaged over about 0.1 eV, so beside a steep edge they take in its tail.", "The rest of the states lies in shells that aren't named, such as most elements' outer s, or in no orbital, as between the atoms. Most metals' empty p shells aren't projected on, so their neighbours' counts and shares take in part of that weight.", "The remaining notes are on the crystal's structure and ground state.", "r²SCAN can give a metal moments that are too large, or that the real one lacks, and can choose the wrong order."], "values": {"filled_shells": {"Ti 3d": {"electrons_per_atom": 2.9, "centre_eV": -2.4, "lower_mark_eV": -4.2, "upper_mark_eV": -0.7}, "Cr 3d": {"electrons_per_atom": 5.1, "centre_eV": -1.87, "lower_mark_eV": -4.0, "upper_mark_eV": -0.7}, "Co 3d": {"electrons_per_atom": 7.8, "centre_eV": -2.53, "lower_mark_eV": -4.0, "upper_mark_eV": -1.3}}, "states_at_the_fermi_level_per_eV_per_atom": 0.41, "mean_states_per_eV_per_atom_in_ranges_from_the_fermi_level": {"−1.5 to 0 eV": 0.91, "−0.3 to 0 eV": 0.4, "0 to 0.3 eV": 0.5, "0 to 1.5 eV": 1.18}, "shares_at_the_fermi_level_percent": {"Ti 3d": 50, "Co 3d": 18, "Cr 3d": 8, "the rest": 24}, "states_at_the_fermi_level_per_eV_per_atom_of_its_element": {"Ti 3d": 0.49, "Cr 3d": 0.39, "Co 3d": 0.15}}, "structure": {"cell": {"a": 4.198, "b": 12.582, "c": 5.938}, "sites": [["Ti", "2a", 0, 0, 0], ["Ti", "4i", 0, 0.3333, 0], ["Ti", "4j", 0, 0.339, 0.5], ["Cr", "2d", 0, 0, 0.5], ["Co", "4l", 0, 0.5, 0.2433], ["Co", "8n", 0, 0.1689, 0.25]], "relaxed_in": "r²SCAN", "starting_structure": "a calculated one from the Alexandria database"}, "ground_state": {"method": "r²SCAN", "program": "our DFT code", "energy_above_hull_meV_per_atom": 0, "magnetic_order": "ferromagnetic"}, "notes_on_the_results": {"notes": ["Within 1.5 eV of the Fermi level the density of states, per eV and atom and averaged over about 0.1 eV, is highest (2.52) at +1.30 eV. Within 1.5 eV of the Fermi level it is lowest (0.39) at −0.20 eV."]}, "run_times": {"this_property": ["Our DFT code, r²SCAN single point with density of states (12 atoms, 486 k-points, 3,179-point k-mesh for the density of states, spin-polarised): 2.3 min on 16 vCPUs (AMD EPYC)."]}}